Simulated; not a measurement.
{"formula": "CsAuPo", "space_group": "Pmma", "property": "relaxed structure and formation energy", "method": {"name": "r²SCAN+rVV10", "program": "our DFT code", "known_error": "On compounds with a large volume per atom in our tests, it missed measured formation enthalpies by 0.06 eV per atom and volumes by 1.7% on average."}, "notes": ["A learned potential took the relaxation's first steps, and DFT finished it. No distortion of lower symmetry was looked for, except any that an order of spins or orbitals brings, so the crystal may be unstable against one.", "The values with spin–orbit coupling rest on a further run, with no atom moved. All the others leave it out. In our tests on six compounds, our DFT code and VASP differed by 0.01 eV per atom on average in the coupling's effect on the formation energy.", "The hull is built from a list of measured and predicted phases of these elements, in the same method. Most of those were relaxed by a learned potential and then loosely by DFT, which in a few left the potential's cell as it was.", "In our tests the cohesive energies of 22 transition metals missed by 0.4 eV per atom on average, and a compound carries its elements' errors in proportion.", "Without spin–orbit coupling, which lowers free atoms of Tl, Pb, Bi and Po, the cohesive energy is too high.", "The density takes Po's mass number as 209.", "The formation energy is relative to bcc Cs, fcc Au and simple cubic Po.", "Nearly all the compounds of Po from which the hull is built are copies of like elements' compounds, so a missing competing phase is likelier than usual.", "Polonium has no stable isotope, so this crystal is radioactive.", "Without spin–orbit coupling, the gap in r²SCAN+rVV10 of a compound of Pb, Bi or Po can be far wider than the real one, as it is in PbTe and Bi₂Te₃.", "With spin–orbit coupling a gap in r²SCAN+rVV10 is usually too narrow, so it needn't be nearer the real one than the gap without."], "structure": {"cell": {"a": 5.959, "b": 5.506, "c": 7.372}, "sites": [["Cs", "2e", 0.25, 0, 0.2725], ["Au", "2b", 0, 0.5, 0], ["Po", "2f", 0.25, 0.5, 0.692]], "relaxed_in": "r²SCAN+rVV10", "before_relaxation": {"source": "a guess, made by putting other elements into another crystal's structure, with its cell estimated from like compounds, by learned potentials and a fit to DFT's volumes", "space_group": "Pmma", "cell": {"a": 6.471, "b": 5.459, "c": 7.36}, "sites": [["Cs", "2e", 0.25, 0, 0.2722], ["Au", "2b", 0, 0.5, 0], ["Po", "2f", 0.25, 0.5, 0.7014]]}}, "values": {"formation_energy_eV_per_atom": -0.657, "energy_above_hull_meV_per_atom": 0, "cohesive_energy_eV_per_atom": 3.0, "band_gap_eV": 1.27, "gap_is_direct": false, "least_direct_gap_eV": 1.3, "density_g_per_cm3": 7.4, "volume_Å3_per_atom": 40.31, "magnetic_order": "none", "formation_energy_with_spin_orbit_eV_per_atom": -0.589, "band_gap_with_spin_orbit_eV": 0.94, "least_direct_gap_with_spin_orbit_eV": 1.02, "dimensions_of_bonding": 3, "is_polar": false, "nearest_neighbours_Å": {"Au–Po": 2.72, "Cs–Au": 3.72}, "neighbours": {"Cs": "4 Au at 3.72 Å, 6 Po (4 at 4.07 and 2 at 4.14 Å) and 2 Cs at 4.49 Å", "Au": "2 Po at 2.72 Å, 2 Au at 2.98 Å and 4 Cs at 3.72 Å", "Po": "2 Au at 2.72 Å (67° apart), 6 Cs (4 at 4.07 and 2 at 4.14 Å) and 2 Po at 4.11 Å"}, "lowest_mixture_of_other_formulas": [{"formula": "CsPo", "space_group": "Pbam", "share_of_atoms": 0.667, "formation_energy_eV_per_atom": -0.966, "structure_is_by_analogy": true}, {"formula": "Au", "share_of_atoms": 0.333}], "energy_above_that_mixture_meV_per_atom": -13}, "notes_on_the_results": {"notes": ["Another structure of this formula, one built by analogy with a form of CsAuTe, in space group Pmma too, with much the same sites but 4% larger in volume, lies 16 meV per atom above the crystal.", "The relaxed crystal is itself among the listed phases, one built by analogy with a form of CsAuTe.", "No moments survive from a start with parallel spins.", "The band gap is indirect, from Γ to a point near k = (0, 0, 0.09). At their nearest, the two edges' k-points lie 0.08 Å⁻¹ apart. The least direct gap lies at Γ. Here k is in the reciprocal axes of the conventional cell."]}, "run_times": {"relaxation_and_ground_state": ["The learned potential PET-MAD, first guess at the structure, which DFT may not use (6 atoms): 16 s on 4 vCPUs (Intel Xeon).", "Our DFT code, r²SCAN+rVV10 single point, 2 runs (6 atoms): 14 s (36 k-points) and 42 s (48 k-points, spin-polarised) on 4 vCPUs (Intel Xeon).", "Our DFT code, r²SCAN+rVV10 relaxation, unconverged (6 atoms, 48 k-points, 31 steps): 6.6 min on 4 vCPUs (Intel Xeon).", "Our DFT code, r²SCAN+rVV10 relaxation (6 atoms, 36 k-points, 2 steps): 25 s on 4 vCPUs (Intel Xeon).", "Our DFT code, r²SCAN+rVV10 relaxation (6 atoms, 160 k-points, 11 steps): 68 s on 16 vCPUs (Intel Xeon).", "Our DFT code, r²SCAN+rVV10 single point with band energies, 3 runs (6 atoms, 36 k-points): from 22 s (bands at 12 k-points) to 26 s (bands at 7 k-points) on 4 vCPUs (Intel Xeon), summing to 71 s.", "Our DFT code, r²SCAN+rVV10+SOC single point with band energies, 2 runs (6 atoms, 36 k-points): 16 s (bands at 13 k-points) and 94 s (with a search for the band edges over many further k-points) on 16 vCPUs (AMD EPYC).", "Together these used 85 vCPU-minutes."]}}